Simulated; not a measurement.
{"formula": "CuSCN", "space_group": "Pbca", "property": "a calculation that gave no result", "of": "the paramagnet's gap, local moments and mass enhancement, from its d electrons' repulsion", "method": {"name": "DFT+DMFT, starting from the crystal as relaxed in r²SCAN", "program": "Quantum ESPRESSO 7.5", "settings": {"double_counting": "fixed", "kelvin": 600, "anion_u": true}, "in_general": "Dynamical mean-field theory solves open d shells' density–density repulsion by quantum Monte Carlo, without magnetic order, spin–orbit coupling or correlations between atoms. It starts from DFT, with a fixed U lowering anions' p levels. U is from linear response (±0.5 eV), and J 70% of the atom's. Gaps are mostly within 1 eV of measurement (Fe₂O₃'s is nearly doubled), γ within about threefold. Some Mott insulators stay metallic. Its bands are r²SCAN's, or PBEsol's if that loop fails, lets a d count run away or loses a high spin. In our tests its gaps on r²SCAN's and PBEsol's bands differed by up to about 0.8 eV, either way. On r²SCAN's its γ was lower in 9 of 10 metals, typically by 15%, and so further below measurement in 8. On r²SCAN's bands over a third of the high-spin oxides of Mn, Fe and Co didn't settle, and so got no values. On PBEsol's, the fluoride MnF₂'s gap is 2 to 4 eV too narrow. Quantum ESPRESSO gives the bands and U. TRIQS gives the orbitals and lattice sums, and w2dynamics the Monte Carlo, which TRIQS repeats. Our own scripts run the loop, fit the self-energy, and derive gaps, masses and γ."}, "notes": ["Its times may leave out other runs that it had begun."], "structure": {"cell": {"a": 6.581, "b": 10.969, "c": 7.146}, "sites": [["Cu", "8c", 0.1411, 0.1858, 0.1534], ["C", "8c", 0.1379, 0.5755, 0.7956], ["N", "8c", 0.1186, 0.0221, 0.2336], ["S", "8c", 0.1698, 0.7149, 0.8814]], "relaxed_in": "r²SCAN", "starting_structure": "a calculated one from the Materials Project"}, "notes_on_the_results": {"notes": ["In PBEsol without spin, the d shell of Cu has under 0.25 states in the nearest 1.5 eV of the filled bands or of the empty ones. That is this method's cut-off, so it finds no open shell to correlate."]}, "run_times": {"this_calculation": ["Quantum ESPRESSO, PBEsol ground state with its orbital projections (32 atoms): 1.7 min on 16 vCPUs (AMD EPYC)."]}}